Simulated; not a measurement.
{"formula": "Sn3B3O7F", "space_group": "Pna2_1", "property": "orbital make-up of the electronic states", "method": {"name": "r²SCAN, with Löwdin's projections of the states", "program": "our DFT code", "known_error": "In our tests on 61 crystals, our DFT code and VASP agreed within 0.05 eV on a centre and 1 point on a share nine times in ten, but another choice of orbitals often changes a share by 10 to 60% of itself, and typically moves a centre by 0.1 eV, or by 0.3 for an early metal's d and 0.7 for a metal's p."}, "notes": ["Our DFT code projects the states on free atoms' orbitals, made orthogonal by Löwdin's method, and our own script averages over energy, so counts and shares are approximate.", "A shell's centre is the mean energy of the middle 80% of its filled states, over all its element's atoms, and its marks are the means around their 10% and 90% points. Its count includes its share of the bonds, so a formally empty shell has one too.", "What a shell has below the lowest energy that is counted, as in the 2s bands of N, O and F, is left out, so its count can be short.", "Energies are from the valence-band top, and states are counted down to −12 eV, or −17 for Sn 5s. A shell may have gaps between its marks, so its centre is a mean and needn't be a level. Weight in a distant band can pull a mark far out, and the centre too.", "The shares of the highest filled and the lowest empty state are means over any states that are degenerate with them. Those within 0.3 eV can differ, since a flatter band nearby can outweigh that state.", "The rest of the states lies in shells that aren't named, such as most elements' outer s, or in no orbital, as between the atoms.", "These states are calculated without spin–orbit coupling, which would split Sn 5p.", "The remaining notes are on the crystal's structure and ground state.", "The gap in r²SCAN is typically 20 to 30% too narrow, by our tests."], "structure": {"cell": {"a": 9.305, "b": 7.734, "c": 12.263}, "sites": [["Sn", "4a", 0.0161, 0.1741, 0.0193], ["Sn", "4a", -0.0155, 0.3715, 0.5], ["Sn", "4a", 0.2212, 0.3985, 0.2487], ["B", "4a", 0.17, 0.4239, 0.8203], ["B", "4a", 0.2215, 0.7667, 0.1723], ["B", "4a", 0.2065, 0.5718, 0.6402], ["O", "4a", 0.0755, 0.5901, 0.5752], ["O", "4a", 0.1206, 0.4208, 0.924], ["O", "4a", 0.1646, 0.6133, 0.1369], ["O", "4a", 0.1691, 0.5701, 0.7581], ["O", "4a", 0.1961, 0.2182, 0.1215], ["O", "4a", 0.2236, 0.9084, 0.1074], ["O", "4a", 0.221, 0.2695, 0.7763], ["F", "4a", 0.0743, 0.9268, 0.684]], "relaxed_in": "r²SCAN", "starting_structure": "a calculated one from the Open Quantum Materials Database"}, "values": {"filled_shells": {"Sn 5s": {"electrons_per_atom": 1.6, "centre_eV": -3.74, "lower_mark_eV": -7.8, "upper_mark_eV": -0.3}, "Sn 5p": {"electrons_per_atom": 1.1, "centre_eV": -2.81, "lower_mark_eV": -6.1, "upper_mark_eV": -0.3}, "B 2p": {"electrons_per_atom": 1.1, "centre_eV": -6.12, "lower_mark_eV": -8.7, "upper_mark_eV": -3.7}, "O 2p": {"electrons_per_atom": 4.9, "centre_eV": -4.27, "lower_mark_eV": -8.2, "upper_mark_eV": -1.7}, "F 2p": {"electrons_per_atom": 5.6, "centre_eV": -4.27, "lower_mark_eV": -6.3, "upper_mark_eV": -2.9}}, "shares_within_0.3_eV_of_the_valence_band_top_percent": {"Sn 5s": 42, "O 2p": 30, "Sn 5p": 24, "F 2p": 3, "the rest": 1}, "shares_within_0.3_eV_of_the_conduction_band_bottom_percent": {"Sn 5p": 77, "O 2p": 8, "Sn 5s": 1, "B 2p": 1, "F 2p": 1, "the rest": 12}, "shares_of_the_highest_filled_state_percent": {"Sn 5s": 42, "O 2p": 29, "Sn 5p": 23, "F 2p": 3, "the rest": 1}, "shares_of_the_lowest_empty_state_percent": {"Sn 5p": 77, "O 2p": 10, "B 2p": 1, "Sn 5s": 1, "the rest": 11}}, "ground_state": {"method": "r²SCAN", "program": "our DFT code", "energy_above_hull_meV_per_atom": 0, "magnetic_order": "none"}, "run_times": {"this_property": ["Our DFT code, r²SCAN single point with density of states (56 atoms, 36 k-points, 210-point k-mesh for the density of states): 4.5 min on 16 vCPUs (AMD EPYC)."]}}